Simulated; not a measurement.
{"formula": "Mn2Pd6Sn", "space_group": "P-1", "property": "relaxed structure and formation energy", "method": {"name": "r²SCAN", "program": "dft", "known_error": "On magnetic metals in our tests, it missed measured formation enthalpies by 0.08 eV per atom and volumes by 2% on average. Its competing phases and elements may have used any of our builds. Put on one zero, their energies agreed within 0.13 meV per atom in nine of ten, but about one magnetic run in fifty ended in another state."}, "notes": ["A learned potential took the relaxation's first steps, and DFT finished it. No distortion of lower symmetry was looked for, except any that an order of spins or orbitals brings, so the crystal may be unstable against one.", "The values with spin–orbit coupling rest on a further run, with no atom moved and the spins started along c. All the others leave it out.", "The hull is built from a list of measured and predicted phases of these elements, in the same method. Most of those were relaxed by a learned potential and then loosely by DFT, which in a few left the potential's cell as it was.", "In our tests the cohesive energies of 22 transition metals missed by 0.4 eV per atom on average, and a compound carries its elements' errors in proportion.", "The states at the Fermi level are averaged over about 0.1 eV.", "A label such as Pd1 counts that element's sites, in the structure's order.", "The formation energy is relative to antiferromagnetic δ-Mn (lower in r²SCAN than its usual form), fcc Pd (ferromagnetic in r²SCAN, unlike the real metal; the moments lower that metal by about 10 meV per Pd atom) and grey Sn.", "Our list of phases has no other structure of this formula, so none was compared.", "r²SCAN puts grey tin, the reference for Sn, about 0.1 eV per atom too far below white tin, the metal (against the real difference in Mehl et al., arXiv:2010.07168). So a metal's formation energy can be about 0.1 eV too high for each Sn atom, as our fit to measured intermetallics also finds, with a wide scatter. That changes its energy above the hull only where elemental Sn is a competing phase.", "r²SCAN can give a metal moments that are too large, or that the real one lacks, and can choose the wrong order."], "structure": {"cell": {"a": 4.686, "b": 4.918, "c": 6.439, "alpha": 73.06, "beta": 78.8, "gamma": 83.42}, "sites": [["Mn", "2i", 0.3381, 0.6613, 0.3407], ["Pd", "2i", 0.1117, 0.5465, 0.771], ["Pd", "2i", 0.2189, 0.1187, 0.5568], ["Pd", "2i", 0.447, 0.2152, 0.1118], ["Sn", "1a", 0, 0, 0]], "relaxed_in": "r²SCAN", "before_relaxation": {"source": "a calculated one from the Alexandria database", "space_group": "P-1", "cell": {"a": 4.702, "b": 4.977, "c": 6.476, "alpha": 72.83, "beta": 78.55, "gamma": 83.89}, "sites": [["Mn", "2i", 0.3343, 0.6643, 0.337], ["Pd", "2i", 0.1153, 0.5488, 0.7679], ["Pd", "2i", 0.2215, 0.1204, 0.5567], ["Pd", "2i", 0.4453, 0.2167, 0.1108], ["Sn", "1a", 0, 0, 0]]}}, "values": {"formation_energy_eV_per_atom": -0.448, "energy_above_hull_meV_per_atom": 50, "cohesive_energy_eV_per_atom": 4.26, "band_gap_eV": 0.0, "states_at_fermi_level_per_eV_per_atom": 0.36, "unenhanced_sommerfeld_coefficient_mJ_per_K2_per_mol_of_atoms": 0.85, "density_g_per_cm3": 10.36, "volume_Å3_per_atom": 15.44, "magnetic_order": "antiferromagnetic", "kind_of_order_is_decided_in_this_method": true, "net_moment_μB_per_formula_unit": 0.0, "formation_energy_with_spin_orbit_eV_per_atom": -0.444, "band_gap_with_spin_orbit_eV": 0.0, "states_at_fermi_level_with_spin_orbit_per_eV_per_atom": 0.36, "dimensions_of_bonding": 3, "is_polar": false, "nearest_neighbours_Å": {"Mn–Pd": 2.68, "Pd–Sn": 2.72}, "neighbours": {"Mn": "10 Pd at 2.68 to 2.93 Å, 1 Mn at 2.79 Å and 1 Sn at 2.95 Å [cuboctahedron]", "Pd1": "3 Mn (1 at 2.68, 1 at 2.70 and 1 at 2.74 Å), 2 Sn at 2.72 and 2.96 Å and 7 Pd at 2.79 to 2.93 Å [cuboctahedron]", "Pd2": "4 Mn at 2.69 to 2.92 Å, 1 Sn at 2.75 Å and 7 Pd at 2.78 to 2.89 Å [cuboctahedron]", "Pd3": "2 Sn at 2.73 and 2.75 Å, 3 Mn (1 at 2.75, 1 at 2.80 and 1 at 2.93 Å) and 7 Pd at 2.78 to 2.93 Å [cuboctahedron]", "Sn": "10 Pd at 2.72 to 2.96 Å and 2 Mn at 2.95 Å [cuboctahedron]"}, "lowest_mixture_of_other_formulas": [{"formula": "Pd3Sn", "space_group": "Pm-3m", "share_of_atoms": 0.444, "formation_energy_eV_per_atom": -0.5, "structure_is_from": "the Materials Project"}, {"formula": "Mn7Pd9", "space_group": "I4/mmm", "share_of_atoms": 0.356, "formation_energy_eV_per_atom": -0.521, "structure_is_from": "the Materials Project"}, {"formula": "MnPd2", "space_group": "Pnma", "share_of_atoms": 0.2, "formation_energy_eV_per_atom": -0.454, "structure_is_from": "the Materials Project"}], "energy_above_that_mixture_meV_per_atom": 50}, "run_times": {"relaxation_and_ground_state": ["The learned potential PET-OMat, first guess at the structure, which DFT may not use (9 atoms): 8 s on 4 vCPUs (Intel Xeon).", "r²SCAN single point (9 atoms, 75 k-points, spin-polarised): 12 s on 4 vCPUs (AMD EPYC).", "r²SCAN single point, 26 runs (spin-polarised): from 12 s (9 atoms, 280 k-points, light settings) to 73 s (18 atoms, 384 k-points) on 16 vCPUs (AMD EPYC), summing to 11 min.", "r²SCAN relaxation, 3 runs (spin-polarised): from 24 s (9 atoms, 280 k-points, 5 steps) to 54 s (18 atoms, 140 k-points, 6 steps) on 16 vCPUs (AMD EPYC), summing to 2.0 min.", "r²SCAN single point with band energies, 2 runs (18 atoms, 384 k-points, bands at 233 k-points, spin-polarised): 2.1 min each on 16 vCPUs (AMD EPYC).", "r²SCAN single point with density of states (18 atoms, 72 k-points, 576-point k-mesh for the density of states, spin-polarised): 43 s on 16 vCPUs (AMD EPYC).", "r²SCAN+SOC single point with density of states (18 atoms, 72 k-points, 576-point k-mesh for the density of states): 3.1 min on 16 vCPUs (AMD EPYC).", "Together these used 5.7 vCPU-hours."]}}